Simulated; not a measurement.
{"formula": "PbTiO3", "space_group": "P4mm", "property": "a dopant's or impurity's charge states, levels and formation energy", "of": {"defect": "Sn on Ti's site"}, "series": ["Guests on Ti's site in PbTiO3 (P4mm)", "Sn on Ti's site in different crystals"], "results": {"r²SCAN": {"method": {"name": "r²SCAN supercell at one k-point, searched from several starting structures in PBEsol, corrected for its size, and set against HSE06's band edges, with the energies of the states that are stable or nearly so from a larger supercell of 115 atoms", "program": "VASP 6.6.1 for the supercells and the alignment of the band edges, and our DFT code for the host's permittivities, gap in HSE06 and competing phases, with our own scripts for the search, the relaxations and the size correction", "known_error": "As it's run here, against 16 measured levels of s and p elements on a site (12 in Si or Ge), this method was 0.09 eV off on average, or 7% of the gap (34% at worst), where guessing mid-gap is 31% off. That passed our mark. It gave no value for 2 more. The tests of the method as it's run here weren't blind: the calculation, and our rules for which values count, were refined after results on those cases had been seen, though nothing was fitted to them. Formation energies were checked only for 8 interstitial 3d metals in Si, and were 0.43 eV (16%) from measured ones on average, and mostly too low.", "formation_energies": "They are VASP's, all raised by 0.05 eV, which is our DFT code's difference from it on single points at a charge of 0, each with its own elements. That is because VASP's PAW files here are lighter."}, "values": {"host_band_gap_in_HSE06_eV": 3.06, "stable_charges": [0], "further_charges_may_be_stable": true, "transition_levels": [], "formation_energy_with_fermi_level_at_valence_band_top_eV": {"0": 0.5}, "formation_energy_with_fermi_level_in_mid_gap_eV": 0.5, "growth_for_these_energies": {"favours_the_defect": "most", "chemical_potentials_from_elements_at_0_K_eV": {"Sn": -3.41, "Ti": -7.96}, "in_equilibrium_with": ["solid Pb₂SnO₄ from the Materials Project", "solid SnO₂ from the Materials Project"]}}, "bader_charges": {"method": "Bader's partition of r²SCAN's density in our DFT code, on VASP's structures and spins, in units of e. They are usually much smaller than formal charges.", "by_the_cell's_charge": {"+2": {"guest": 2.57, "atom_that_it_replaces": 2.28, "nearest_neighbours": [{"element": "O", "count": 5, "mean_charge": -1.25, "in_the_perfect_crystal": -1.25}]}, "0": {"guest": 2.54, "atom_that_it_replaces": 2.28, "nearest_neighbours": [{"element": "O", "count": 5, "mean_charge": -1.3, "in_the_perfect_crystal": -1.25}]}}}, "second_code": {"method": "Our DFT code repeated the stable states in r²SCAN as single points on VASP's structures and spins, with its own PAW files and its own energies of the elements. It then searched each for a lower electronic state, with the spin free and the atoms held. The structures, the band edges, any change in a larger supercell and any hydrogen-like estimate are taken from the first calculation, so those aren't checked.", "formation_energy_from_the_elements_in_mid_gap": {"VASP_eV": 5.0, "dft_eV": 5.05, "difference_as_percent": 1.0}, "search_by_charge": {"+2": "It found no state more than 0.05 eV lower.", "0": "It found no state more than 0.05 eV lower."}}}, "HSE06": {"method": {"name": "HSE06 supercell at one k-point, with the atoms relaxed from where r²SCAN left them after a search in PBEsol, and corrected for its size, with r²SCAN's changes of energy in a larger supercell of 115 atoms", "program": "Our DFT code, after the semilocal runs in VASP 6.6.1, with our own scripts for the search, the relaxations and the size correction", "known_error": "As it's run here, against 18 measured levels of s and p elements on a site (13 in Si or Ge), this method was 0.08 eV off on average, or 9% of the gap (36% at worst), and mostly too high, where guessing mid-gap is 32% off. That passed our mark. The tests of the method as it's run here weren't blind: the calculation, and our rules for which values count, were refined after results on those cases had been seen, though nothing was fitted to them."}, "values": {"host_band_gap_eV": 3.12, "stable_charges": null, "transition_levels": [{"charges": "+2/0", "above_valence_band_eV": null, "below_conduction_band_eV": null}]}}, "DD-RSH-CAM": {"method": {"name": "DD-RSH-CAM supercell at one k-point, with the atoms relaxed from where r²SCAN left them after a search in PBEsol, and corrected for its size, with r²SCAN's changes of energy in a larger supercell of 115 atoms", "program": "Our DFT code, after the semilocal runs in VASP 6.6.1, with our own scripts for the search, the relaxations and the size correction", "known_error": "As it's run here, against 16 measured levels of s and p elements on a site (13 in Si or Ge), this method was 0.10 eV off on average, or 10% of the gap (42% at worst), and mostly too high, where guessing mid-gap is 31% off. That passed our mark. It gave no value for 2 more. The tests of the method as it's run here weren't blind: the calculation, and our rules for which values count, were refined after results on those cases had been seen, though nothing was fitted to them."}, "values": {"host_band_gap_eV": 3.86, "stable_charges": null, "transition_levels": [{"charges": "+2/0", "above_valence_band_eV": null, "below_conduction_band_eV": null}]}}}, "agreement": "This defect has settled charges or levels only in r²SCAN, so no other functional confirms them.", "formation_energy_from_the_elements_in_mid_gap": {"about": "The guest comes from its element at 0 K, and any atom that it replaces returns to its own, so no compound limits their chemical potentials. The Fermi level is in the middle of HSE06's gap, and each method has its own lowest charge there. The elements have r²SCAN's structures and magnetic orders in each method, but for weak moments and moves worth under 0.05 eV, and any change that r²SCAN found in a larger supercell is added in each. Unless it's noted otherwise, the r²SCAN and rev-vdW-DF2 values are VASP's, shifted by our DFT code's difference from it on single points in r²SCAN. The HSE06 value comes from the same code and supercells as its levels, with no dispersion forces. The rev-vdW-DF2 value comes from single points in VASP on r²SCAN's structures and spins, at each charge within 0.5 eV of the lowest in r²SCAN. HSE06's and rev-vdW-DF2's formation energies haven't been checked against measurements. HSE06's value rests on elemental Ti, and a hybrid is poorly suited to a metal with partly filled d bands.", "r²SCAN": {"program": "VASP, shifted towards our DFT code", "charge": 0, "energy_eV": 5.05}, "HSE06": {"program": "our DFT code", "charge": 0, "energy_eV": 5.24, "by_charge_with_fermi_level_at_valence_band_top_eV": {"0": 5.24}}, "rev-vdW-DF2": {"program": "VASP, shifted towards our DFT code", "charge": 0, "energy_eV": 4.96}, "agreement": {"on_the_sign": "they agree", "spread_eV": 0.28, "spread_as_percent_of_the_mean_size": 6}}, "explaining_quantities": {"about": "These are for the first supercell, and the charges that came out stable, except those whose energy is only an estimate. Each functional relaxes from the last one's structure, and stops once it's predicted to gain under 8 meV more (16 in r²SCAN, after its first step), so distances may be a few hundredths of an Å off its own minimum, or still the last one's. One k-point can split bonds that should be equal, by as much as 6% for a soft centre in a narrow gap, and so a splitting of that size doesn't show a real distortion. A guest's move off its site may be false too. Orbitals are Kohn–Sham ones at the supercell's one k-point, which misses the band edges, and count from that functional's own valence-band top with no correction for the cell's charge, so they aren't transition levels. The nearest atoms needn't all be bonded.", "host_band_edges_on_r²SCAN's_structure_with_the_mean_potentials_aligned": {"r²SCAN": {"valence_band_top_eV": 0.0, "conduction_band_bottom_eV": 2.14}, "HSE06": {"valence_band_top_eV": -0.37, "conduction_band_bottom_eV": 2.69}}, "host_static_permittivity_in_r²SCAN_principal_values": [16.8, 52.2, 52.2], "r²SCAN": {"moments_and_shares": "within VASP's atomic spheres", "nearest_atoms_of_the_replaced_atom_Å": {"O": [1.76, 1.97, 1.97, 1.97, 1.97]}, "by_charge": {"+2": {"is_settled": false, "nearest_atoms_Å": {"O": [2.01, 2.02, 2.02, 2.03, 2.05, 2.48]}, "guest_off_its_site_Å": 0.19, "largest_move_of_a_host_atom_Å": 0.54, "the_cell's_moment_μB": 0, "highest_filled_orbital": {"eV": -0.62, "percent_on_the_guest": 0}, "lowest_empty_orbital": {"eV": 0.57, "percent_on_the_guest": 1}}, "0": {"nearest_atoms_Å": {"O": [1.97, 2.03, 2.03, 2.03, 2.03]}, "guest_off_its_site_Å": 0.05, "largest_move_of_a_host_atom_Å": 0.16, "the_cell's_moment_μB": 0, "highest_filled_orbital": {"eV": -0.52, "percent_on_the_guest": 0}, "lowest_empty_orbital": {"eV": 2.2, "percent_on_the_guest": 0}}}}, "HSE06": {"moments_and_shares": "Hirshfeld's and Voronoi's, in our DFT code", "nearest_atoms_of_the_replaced_atom_Å": {"O": [1.72, 1.98, 1.98, 1.98, 1.98]}, "by_charge": {"+2": {"is_settled": false, "nearest_atoms_Å": {"O": [1.99, 2.01, 2.02, 2.03, 2.05]}, "guest_off_its_site_Å": 0.18, "largest_move_of_a_host_atom_Å": 0.61, "the_cell's_moment_μB": 0, "highest_filled_orbital": {"eV": -0.67, "percent_on_the_guest": 0}, "lowest_empty_orbital": {"eV": 1.36, "percent_on_the_guest": 1}}, "0": {"is_settled": false, "nearest_atoms_Å": {"O": [1.96, 2.03, 2.03, 2.04, 2.04]}, "guest_off_its_site_Å": 0.04, "largest_move_of_a_host_atom_Å": 0.2, "the_cell's_moment_μB": 0, "highest_filled_orbital": {"eV": -0.55, "percent_on_the_guest": 0}, "lowest_empty_orbital": {"eV": 3.21, "percent_on_the_guest": 0}}}}, "DD-RSH-CAM": {"moments_and_shares": "Hirshfeld's and Voronoi's, in our DFT code", "nearest_atoms_of_the_replaced_atom_Å": {"O": [1.71, 1.98, 1.98, 1.98, 1.98]}, "by_charge": {"+2": {"is_settled": false, "nearest_atoms_Å": {"O": [1.98, 2.01, 2.02, 2.02, 2.05]}, "guest_off_its_site_Å": 0.17, "largest_move_of_a_host_atom_Å": 0.64, "the_cell's_moment_μB": 0, "highest_filled_orbital": {"eV": -0.66, "percent_on_the_guest": 0}, "lowest_empty_orbital": {"eV": 1.91, "percent_on_the_guest": 1}}, "0": {"is_settled": false, "nearest_atoms_Å": {"O": [1.95, 2.03, 2.03, 2.03, 2.04]}, "guest_off_its_site_Å": 0.04, "largest_move_of_a_host_atom_Å": 0.21, "the_cell's_moment_μB": 0, "highest_filled_orbital": {"eV": -0.54, "percent_on_the_guest": 0}, "lowest_empty_orbital": {"eV": 3.95, "percent_on_the_guest": 0}}}}}, "structure": {"host": {"relaxed_in": "r²SCAN", "relaxed_by": "our DFT code", "cell": {"a": 3.842, "c": 4.483}, "sites": [["Pb", "1a", 0, 0, 0], ["Ti", "1b", 0.5, 0.5, 0.4515], ["O", "1b", 0.5, 0.5, 0.8398], ["O", "2c", 0.5, 0, 0.3487]], "starting_structure": "a measured one from the Crystallography Open Database"}, "defect_in_r²SCAN": {"supercell_vectors_Å": [[7.685, -3.842, 4.483], [3.842, 7.685, -4.483], [-3.842, 7.685, 4.483]], "the_16_nearest_atoms_from_the_guest_by_charge_Å": {"+2, not settled": [["O", -0.04, -1.93, -0.57], ["O", 0.32, -0.33, 1.96], ["O", 0.02, 1.99, -0.34], ["O", 1.95, 0.04, -0.56], ["O", -2.03, 0.06, -0.29], ["O", -0.05, 0.12, -2.48], ["Pb", 1.89, 2.01, -1.94], ["Pb", -2.05, -1.95, -1.89], ["Pb", 1.95, -1.9, -2.1], ["Pb", -2.04, 2.0, -1.9], ["Pb", -1.9, -1.88, 2.61], ["Ti", 0.02, -3.75, 0.05], ["Ti", 3.76, -0.01, 0.12], ["Pb", 1.86, 1.95, 2.67], ["Pb", -1.97, 1.96, 2.61], ["Pb", 1.84, -1.87, 2.81]], "0": [["O", 0.0, 0.0, 1.97], ["O", -1.97, 0.0, -0.47], ["O", 1.97, 0.0, -0.47], ["O", 0.0, -1.97, -0.48], ["O", 0.0, 1.97, -0.47], ["O", 0.01, 0.0, -2.62], ["Pb", 1.95, 1.97, -2.03], ["Pb", 1.96, -1.97, -2.02], ["Pb", -1.96, -1.96, -2.03], ["Pb", -1.97, 1.96, -2.03], ["Pb", -1.89, 1.88, 2.5], ["Pb", -1.89, -1.89, 2.5], ["Pb", 1.89, -1.89, 2.5], ["Pb", 1.91, 1.9, 2.53], ["Ti", 0.01, 3.86, 0.04], ["Ti", 3.86, 0.01, 0.03]]}}}, "notes": {"on all the methods": ["Charges from +2 to −2 were calculated, in a supercell of 60 atoms whose images lie 9.7 Å apart. There, at one mean-value k-point, away from Γ, VASP relaxed 34 defect structures with PBEsol, and then, with r²SCAN, the best at each charge that the defect held. A relaxation stops, often at its first step in the second functional, once it is predicted to gain under 4 meV more in the first or 8 meV in the second (16 after its first step), and that gain is counted. One that runs out of steps may have up to 50 meV left. The size correction (after Kumagai and Oba) uses a static permittivity of 17 to 52 by axis. Of the structures in PBEsol, 16 began from random distortions, at charges of +2 and 0. Where PBEsol left other forms near the best there, the lowest few were relaxed in r²SCAN too. That stage found no clearly lower state that is counted.", "An electron that might trap itself beside it wasn't sought.", "This Sn has no valence electron left to give once the defect's charge is 0, so at +2 the further holes are on the host's atoms.", "Only the nearest neighbours are listed, so longer bonds may be left out.", "Every value leaves out spin–orbit coupling, which in r²SCAN narrows the host's gap by 0.02 eV (1%).", "The host was relaxed with its symmetry kept. On a coarser k-mesh that both codes took, VASP's gap with the supercell's PAW files differs from our DFT code's in HSE06 by −0.065 eV (−2.1%), and in DD-RSH-CAM by −0.062 eV (−1.7%). The conduction-band bottom is set by our DFT code's gap, so depths below it from VASP's cells would change by as much against VASP's own.", "DD-RSH-CAM's share of exact exchange comes from the electronic permittivity in r²SCAN, and wasn't made self-consistent. Fitted to the screening in the random-phase approximation on r²SCAN's bands, its inverse range is 1.40 Å⁻¹.", "The search can still miss a lower structure. In 91 settled defects of a random sample, twelve further random starting structures at each charge that they held lowered the least energy at some Fermi level by over 0.1 eV in 11, in r²SCAN's first supercell. The median of those falls was 0.4 eV (17% of the gap), and the largest 1.9 eV. Counting unstable charges too, 27 of 424 states fell by over 0.1 eV. This record's values include no such further random structures.", "To scale any error here, 0.1 eV is 3.3% of this crystal's gap in HSE06. The tests and other runs of ours that the methods' notes cite mostly used earlier builds of the programs."], "on r²SCAN": ["Aligned by the mean electrostatic potential, HSE06's valence-band top lies 0.37 eV below r²SCAN's, and its conduction-band bottom 0.55 eV above r²SCAN's, whose gap is 2.14 eV with the supercell's settings. Unless it is said below, a deep level stays put while those edges move, so its depth changes by that edge's shift.", "With r²SCAN, VASP also relaxed the states that are stable or nearly so in a larger supercell, of 115 atoms whose images lie 12.2 Å apart, and corrected them likewise. That changed their energies by −0.08 eV at +2 and −0.01 eV at 0. The results include those changes, while the structures are the first cell's. Any other charge takes the change of the nearest one that was repeated. Counting from the valence-band top, the first cell alone gave (+2/0) unsettled at 0.01 eV.", "At a charge of 0, it has 5 O at 1.97 to 2.03 Å, where Ti had 5 O at 1.74 to 1.98 Å. At a charge of +2, it has 5 O at 2.01 to 2.05 Å, where Ti had 5 O at 1.74 to 1.98 Å.", "These further numbers aren't settled. With a calculated band mass of 1 free-electron masses, a hydrogen-like model would bind the electron at a charge of +1 by roughly 0.043 eV.", "At a charge of +2, but for the move of the valence-band top to HSE06's, holes are bound hardly more deeply than in the perfect crystal, if at all, and may lie on the host. So that charge isn't counted. Whether a charge more positive than 0 is stable isn't known, since that turns on an energy that this method can't give.", "These numbers aren't settled, and are only for information. With the Fermi level at the valence-band top, the formation energy came out at 0.40 eV at a charge of +2. Counted from the valence-band top, the runs put the level (+2/0) at 0.05 eV.", "O₂ is taken as no richer than at 1000 K and 1 bar, and all else is at 0 K.", "In such a compound of Pb and Ti, HSE06's gap may be too wide as well as too narrow, and the levels' depths err with it. The edges' error also passes into the formation energies of charged states, and of those with a shallow or localised carrier.", "The chemical potentials rest on energies at 0 K in r²SCAN, by our DFT code, of the elements, the host and any competing phases, each relaxed within its symmetry and searched for lower magnetic states in small cells. Those phases were picked from lists of known and predicted crystals by earlier calculations and learned potentials' estimates, so one may have been missed. Unmeasured cells that seem to be only the host with a little of the guest weren't counted.", "The formation energy depends only on the difference between the two chemical potentials, and other pairs may give the same.", "Between the charges +2 and 0 this Sn's Bader charge changes by only 0.03 e, so the carriers that make that difference probably lie mostly on the host's atoms."], "on HSE06": ["Our DFT code then relaxed the perfect cell and two of the defect's structures in HSE06, on the same lattice. The perfect cell's atoms moved by up to 0.04 Å, which gained 0.22 eV, and the defect's structures were given the same moves beforehand. The valence-band top and the gap of 3.12 eV are HSE06's by our DFT code for the crystal's own cell, whose atoms were relaxed likewise, but on a k-mesh and with its symmetry kept. That widened the gap by 0.06 eV.", "The study in r²SCAN has these doubts. At a charge of +2, but for the move of the valence-band top to HSE06's, holes are bound hardly more deeply than in the perfect crystal, if at all, and may lie on the host. So that charge isn't counted. Whether a charge more positive than 0 is stable isn't known, since that turns on an energy that this method can't give. The hybrid started only from its structures, so a level beside a charge of +2 isn't settled here either.", "At each structure's end our DFT code searched for a lower electronic state, with the net spin free. The atoms were held in that search, so it can miss a state that is lower only once they have moved. For the states that count it found none more than 0.03 eV lower.", "With r²SCAN, VASP also relaxed the states that are stable or nearly so in a larger supercell, of 115 atoms whose images lie 12.2 Å apart, and corrected them likewise. That changed their energies by −0.08 eV at +2 and −0.01 eV at 0. HSE06 wasn't run in that cell, and its energies at those charges are given the same changes. Any other charge takes the change of the nearest one that was repeated.", "As the Fermi level rises through the gap, the defect's charge seems to go from +2 to 0. (+2/0) isn't settled: at a charge of +1, its electron might trap itself in so polar a crystal, and no distortion that would trap it was calculated. Whatever that state's energy, the charges +2 and 0 cross 0.01 eV above the valence-band top and 3.11 eV below the conduction-band bottom. The charge of 0 may not be stable at all, since the state at a charge of +1 may lie lower. No negative state was found to be stable in the gap.", "Counting from the valence-band top, the study from r²SCAN's energies, in HSE06's gap of 3.06 eV on r²SCAN's structure, has (+2/0) unsettled at 0.05 eV. Not all of that study's levels are settled.", "At a charge of 0, it has 5 O at 1.96 to 2.04 Å, where Ti had 5 O at 1.70 to 1.98 Å. At a charge of +2, it has 5 O at 1.99 to 2.05 Å, where Ti had 5 O at 1.70 to 1.98 Å.", "The defect's own relaxation in HSE06 gained 0.07 eV at +2 and 0.01 eV at 0.", "In such a compound of Pb and Ti, HSE06's gap may be too wide as well as too narrow, and the levels' depths err with it."], "on DD-RSH-CAM": ["Our DFT code then relaxed the perfect cell and two of the defect's structures in DD-RSH-CAM, on the same lattice. The perfect cell's atoms moved by up to 0.05 Å, which gained 0.43 eV, and the defect's structures were given the same moves beforehand. The valence-band top and the gap of 3.86 eV are DD-RSH-CAM's by our DFT code for the crystal's own cell, whose atoms were relaxed likewise, but on a k-mesh and with its symmetry kept. That widened the gap by 0.10 eV. DD-RSH-CAM's share of exact exchange falls from 100% at short range to 17% at long range, which is the inverse of the crystal's electronic permittivity, and is half way between at 0.3 Å. Where a band edge is made of d levels whose shell isn't full, DD-RSH-CAM's gap can be far too wide: by 1 to 3 eV in the monoxides from MnO to NiO (Liu et al., 2020, J. Phys.: Condens. Matter 32, 015502). In our tests it is 0.7 eV too wide in TiO₂, whose shell is empty, and in LiCoO₂, whose cobalt has no moment, it is 6.5 eV where HSE06 gives 4.2.", "The study in r²SCAN has these doubts. At a charge of +2, but for the move of the valence-band top to HSE06's, holes are bound hardly more deeply than in the perfect crystal, if at all, and may lie on the host. So that charge isn't counted. Whether a charge more positive than 0 is stable isn't known, since that turns on an energy that this method can't give. The hybrid started only from its structures, so a level beside a charge of +2 isn't settled here either.", "At each structure's end our DFT code searched for a lower electronic state, with the net spin free. The atoms were held in that search, so it can miss a state that is lower only once they have moved. For the states that count it found none more than 0.03 eV lower.", "With r²SCAN, VASP also relaxed the states that are stable or nearly so in a larger supercell, of 115 atoms whose images lie 12.2 Å apart, and corrected them likewise. That changed their energies by −0.08 eV at +2 and −0.01 eV at 0. DD-RSH-CAM wasn't run in that cell, and its energies at those charges are given the same changes. Any other charge takes the change of the nearest one that was repeated.", "As the Fermi level rises through the gap, the defect's charge seems to go from +2 to 0. (+2/0) isn't settled: at a charge of +1, its electron might trap itself in so polar a crystal, and no distortion that would trap it was calculated. Whatever that state's energy, the charges +2 and 0 cross 0.28 eV above the valence-band top and 3.58 eV below the conduction-band bottom. The charge of 0 may not be stable at all, since the state at a charge of +1 may lie lower. No negative state was found to be stable in the gap.", "Counting from the valence-band top, the study from r²SCAN's energies, in HSE06's gap of 3.1 eV, has (+2/0) unsettled at 0.05 eV. Not all of that study's levels are settled.", "At a charge of 0, it has 5 O at 1.95 to 2.04 Å, where Ti had 5 O at 1.69 to 1.98 Å. At a charge of +2, it has 5 O at 1.98 to 2.05 Å, where Ti had 5 O at 1.69 to 1.98 Å.", "The defect's own relaxation in DD-RSH-CAM gained 0.12 eV at +2 and 0.02 eV at 0."]}, "run_times": ["HSE06 single point, with a search for lower states, in our DFT code (60 atoms): 396 s on 8 vCPUs (AMD EPYC).", "HSE06 relaxation, with a search for lower states, in our DFT code, 3 runs (60 atoms): 192 to 492 s each on 8 vCPUs (AMD EPYC).", "HSE06 band edges of the host in our DFT code (5 atoms): 8 s on 16 vCPUs (AMD EPYC).", "HSE06 relaxation of the host's own cell in our DFT code (5 atoms): 46 s on 8 vCPUs (Intel Xeon).", "HSE06 band edges of the host in our DFT code (5 atoms): 23 s on 8 vCPUs (Intel Xeon).", "DD-RSH-CAM single point, with a search for lower states, in our DFT code (60 atoms): 433 s on 8 vCPUs (AMD EPYC).", "DD-RSH-CAM relaxation, with a search for lower states, in our DFT code, 3 runs (60 atoms): 430 to 572 s each on 8 vCPUs (AMD EPYC).", "DD-RSH-CAM band edges of the host in our DFT code (5 atoms): 13 s on 16 vCPUs (AMD EPYC).", "DD-RSH-CAM relaxation of the host's own cell in our DFT code (5 atoms): 74 s on 8 vCPUs (Intel Xeon).", "DD-RSH-CAM band edges of the host in our DFT code (5 atoms): 29 s on 8 vCPUs (AMD EPYC).", "HSE06 single point of a reference in our DFT code, 2 runs (2 atoms): 22 to 37 s each on 8 vCPUs (AMD EPYC).", "r²SCAN single point, with a search for lower states, in our DFT code, 3 runs (60 atoms): 55 to 114 s each on 8 vCPUs (AMD EPYC, Intel Xeon).", "r²SCAN single point of a reference in our DFT code, 2 runs (2 atoms): 3 to 6 s each on 8 vCPUs (AMD EPYC)."]}